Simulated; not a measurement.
{"material": "WSSe (Se–W–S from the bottom) on WSe₂, parallel", "series": ["One layer on WSe₂, parallel, on a common lattice: the upper layer changes", "WSSe (Se–W–S from the bottom) on one layer, parallel, on a common lattice: the lower layer changes"], "method": "Plane-wave PAW DFT in VASP, with static nuclei and a dipole correction, for a free-standing stack. It's relaxed in r²SCAN+rVV10 at 380 eV and 12×12 k-points, and again in each of rev-vdW-DF2, optB86b-vdW and LDA, on that method's own lattice. The layers are strained to one lattice, at which their tensions cancel, so there is no moiré. HSE06-D3(BJ) gives single points on the r²SCAN+rVV10 structures, at 350 eV and 9×9 k-points. The RPA is a single point on PBEsol's orbitals at the r²SCAN+rVV10 structures, at 350 eV and 6×6 k-points in a cell 21 Å high, extrapolated from a response of up to 150 eV, without its long-wave term. Levels are generalised Kohn–Sham ones, on the mesh and the lines of symmetry, or for HSE06 on its mesh and at the main method's edges and valleys. Spin–orbit coupling is left out unless it's named, and starts with spin were tried in r²SCAN+rVV10. Each layer's type of structure is assumed, and it may never have been made in that form. The whole upper layer is shifted along the cell's long diagonal, and at each shift only its mean place in the plane is held. Each stacking keeps its symmetry, which in the hollows is threefold. Barriers and stresses are read from a Fourier series through those energies and slopes. Real bilayers switch by moving their walls, so the barrier gives no coercive field. The FFT grids are set by hand, so that compared runs share them, and VASP warns wherever one is under its accurate size.", "definitions": "In the eclipsed stacking the facing anions lie over each other, and the hollow ones are a third and two thirds of the cell's long diagonal from it. A stacking's letters are its planes' sites from the bottom, with capitals for the anions and a space between layers. Two layers are parallel if the sites run the same way from the first plane of each to its second. The binding energy is against the layers alone on the same lattice, per area of one interface, and a spacing is between the facing planes of atoms. The potential's step is the electrostatic potential in the vacuum above less that below, and so is positive where the dipole points up. An electron's vacuum level is that much higher below than above. The polarisation is the dipole per area, which is ε₀ times the step. The moved electrons are those that cross the middle of a gap as the layers are put together.", "known_errors": ["Against measurements, r²SCAN+rVV10's mean absolute error, as a share of their mean, is 16% for the steps of BN's and four dichalcogenides' parallel stacks of 2 to 6 layers (chiefly Wang et al., arXiv:2108.07659, and Cao et al., arXiv:2407.20303; 14 values, mostly too low; 18% in changes between like cases, with 13 of 16 the right way; mark met); 2.8% for a BN bilayer's steps up to 1.7 GPa (arXiv:2609.30491; 5 values, mostly too high; 13% in changes between like cases, with 10 of 10 the right way; mark met); 6% for the splittings at K between the layers of WSe₂ (2 values; 36% in changes between like cases, with 1 of 1 the right way; mark met); 7% for bilayers' shear modes (10 values, mostly too low; 29% in changes between like cases, with 4 of 4 the right way; mark met); 6% for their breathing modes (7 values, mostly too low; 48% in changes between like cases, with 5 of 5 the right way; mark met); 51% for a shear wall's width in WS₂ (Weston et al., arXiv:1911.12664, who don't define it; 1 value, too high; mark missed); 0.3% for hexagonal layers' lattice constants, against their bulk crystals' (11 values, mostly too high; 2.2% in changes between like cases, with 53 of 53 the right way; mark met); 1.6% for the distances between layers' middles, against their bulk crystals' (13 values, mostly too high; 3.4% in changes between like cases, with 67 of 67 the right way; mark met). The marks are our own, and were set beforehand.", "Barriers and binding energies weren't checked against measurements. In an early sample of these bilayers, the bridge's energy differs from the RPA's by 6% (40 cases, and 30% at worst) in r²SCAN+rVV10, and by 77% (40 cases, mostly above, and 124% at worst) in HSE06-D3(BJ). Neither the RPA nor HSE06-D3(BJ) has its own spacings, on which that energy depends steeply.", "The LDA has no long-range dispersion. Its binding energies in an early sample of bilayers differ from r²SCAN+rVV10's by 34% (144 cases, mostly below, and 50% at worst).", "In an early sample, Quantum ESPRESSO differs from VASP by 7% (47 cases, mostly below, and at worst −9.9 against +1.9 mV) in the step, and 11% (56 cases, mostly below, and 18% at worst) in the bridge's energy. Each such percentage is the sum of the differences' sizes over the sum of the values'. A later case can differ by more than the sample's worst.", "A Janus layer's own step differs between the codes through Quantum ESPRESSO's potentials, which were made for PBE. In one MoSSe layer its step is 11% under VASP's with PseudoDojo's and 5% over with SG15's, while harder potentials move VASP's by under 2%.", "Band edges and gaps weren't checked against measurements. These methods' gaps, HSE06's included, are usually under a free layer's quasiparticle gap."], "layers_from_the_bottom": [{"layer": "WSe₂", "structure": "trigonal prismatic (H)", "r²SCAN+rVV10": {"own_lattice_constant_A": 3.303, "strain_percent": -1.06, "size_of_its_own_step_V": 0.0}}, {"layer": "WSSe (Se–W–S from the bottom)", "structure": "trigonal prismatic (H)", "r²SCAN+rVV10": {"own_lattice_constant_A": 3.237, "strain_percent": 0.97, "size_of_its_own_step_V": 0.706}}], "symmetry": "The two hollow stackings aren't related by symmetry, so they can differ in energy, and their dipoles needn't be opposite.", "lattice_constant_A": {"r²SCAN+rVV10": 3.268, "rev-vdW-DF2": 3.265, "optB86b-vdW": 3.262, "LDA": 3.22}, "binding_energy_in_the_lower_hollow_meV_per_A2": {"r²SCAN+rVV10": 21.25, "LDA": 12.28}, "stackings": {"first hollow": {"sites": "AbA BcB", "spacing_A": {"r²SCAN+rVV10": 3.313, "rev-vdW-DF2": 3.211, "optB86b-vdW": 3.229, "LDA": 3.109}, "potential's_step_mV": {"r²SCAN+rVV10": -743.5, "rev-vdW-DF2": -758.6, "optB86b-vdW": -760.1, "LDA": -746.4, "HSE06-D3(BJ)": -771.2}, "upward_force_left_on_the_upper_layer_eV_per_A_per_cell": {"HSE06-D3(BJ)": -0.164}, "electrons_moved_up_1e12_per_cm2": {"r²SCAN+rVV10": [1.12]}, "shear_mode_of_rigid_layers_per_cm": {"r²SCAN+rVV10": 13.9, "optB86b-vdW": 14.7, "LDA": 16.6}, "breathing_mode_of_rigid_layers_per_cm": {"r²SCAN+rVV10": 25.1, "rev-vdW-DF2": 26.1, "optB86b-vdW": 25.6, "LDA": 25.9}, "gap_eV": {"r²SCAN+rVV10": 1.483, "rev-vdW-DF2": 1.303, "rev-vdW-DF2 with spin–orbit coupling": 1.138, "optB86b-vdW": 1.325, "LDA": 1.279, "HSE06": 1.865}, "valence_and_conduction_edges_against_the_vacuum_above_eV": {"r²SCAN+rVV10": [-5.841, -4.357], "rev-vdW-DF2": [-5.884, -4.581], "rev-vdW-DF2 with spin–orbit coupling": [-5.821, -4.683], "optB86b-vdW": [-5.847, -4.522], "LDA": [-5.882, -4.603], "HSE06": [-6.054, -4.189]}, "their_places": {"r²SCAN+rVV10": ["Γ, with 18% and 82% on the layers from the bottom", "0.55 of the way from Γ to K, with 73% and 27% on the layers from the bottom"], "rev-vdW-DF2 with spin–orbit coupling": ["K, with 1% and 99% on the layers from the bottom", "0.55 of the way from Γ to K, with 75% and 25% on the layers from the bottom"], "HSE06": ["Γ, with 19% and 81% on the layers from the bottom", "K, with 0% and 100% on the layers from the bottom"]}}, "second hollow": {"sites": "AbA CaC", "energy_over_the_first_hollow_meV_per_cell": {"r²SCAN+rVV10": -0.05, "rev-vdW-DF2": -0.25, "optB86b-vdW": -0.25, "LDA": -0.49, "HSE06-D3(BJ)": -0.21, "RPA@PBEsol": 0.2}, "spacing_A": {"r²SCAN+rVV10": 3.311, "rev-vdW-DF2": 3.21, "optB86b-vdW": 3.228, "LDA": 3.106}, "potential's_step_mV": {"r²SCAN+rVV10": -661.7, "rev-vdW-DF2": -666.2, "optB86b-vdW": -673.2, "LDA": -631.0, "HSE06-D3(BJ)": -694.5}, "upward_force_left_on_the_upper_layer_eV_per_A_per_cell": {"HSE06-D3(BJ)": -0.164}, "electrons_moved_up_1e12_per_cm2": {"r²SCAN+rVV10": [-1.29]}, "shear_mode_of_rigid_layers_per_cm": {"r²SCAN+rVV10": 14.0, "optB86b-vdW": 14.8, "LDA": 16.7}, "breathing_mode_of_rigid_layers_per_cm": {"r²SCAN+rVV10": 25.1, "rev-vdW-DF2": 26.1, "optB86b-vdW": 25.5, "LDA": 26.0}, "gap_eV": {"r²SCAN+rVV10": 1.479, "rev-vdW-DF2": 1.354, "rev-vdW-DF2 with spin–orbit coupling": 1.113, "optB86b-vdW": 1.374, "LDA": 1.336, "HSE06": 1.854}, "valence_and_conduction_edges_against_the_vacuum_above_eV": {"r²SCAN+rVV10": [-5.825, -4.345], "rev-vdW-DF2": [-5.864, -4.51], "rev-vdW-DF2 with spin–orbit coupling": [-5.721, -4.609], "optB86b-vdW": [-5.83, -4.455], "LDA": [-5.852, -4.516], "HSE06": [-6.038, -4.185]}, "their_places": {"r²SCAN+rVV10": ["Γ, with 22% and 78% on the layers from the bottom", "K, with 0% and 100% on the layers from the bottom"], "rev-vdW-DF2 with spin–orbit coupling": ["K, with 99% and 1% on the layers from the bottom", "0.55 of the way from Γ to K, with 61% and 39% on the layers from the bottom"], "HSE06": ["Γ, with 22% and 78% on the layers from the bottom", "K, with 0% and 100% on the layers from the bottom"]}}, "bridge": {"sites": "midway between the hollows", "energy_over_the_first_hollow_meV_per_cell": {"r²SCAN+rVV10": 13.5, "LDA": 17.05, "HSE06-D3(BJ)": 26.63, "RPA@PBEsol": 13.96}, "spacing_A": {"r²SCAN+rVV10": 3.409, "LDA": 3.248}, "potential's_step_mV": {"r²SCAN+rVV10": -701.3, "LDA": -686.5, "HSE06-D3(BJ)": -731.8}, "upward_force_left_on_the_upper_layer_eV_per_A_per_cell": {"HSE06-D3(BJ)": -0.152}}, "eclipsed": {"sites": "AbA AbA", "energy_over_the_first_hollow_meV_per_cell": {"r²SCAN+rVV10": 65.49, "LDA": 64.36, "HSE06-D3(BJ)": 131.82}, "spacing_A": {"r²SCAN+rVV10": 3.878, "rev-vdW-DF2": 3.8, "optB86b-vdW": 3.806, "LDA": 3.822}, "potential's_step_mV": {"r²SCAN+rVV10": -698.0, "rev-vdW-DF2": -705.8, "optB86b-vdW": -710.5, "LDA": -682.8, "HSE06-D3(BJ)": -729.5}, "upward_force_left_on_the_upper_layer_eV_per_A_per_cell": {"HSE06-D3(BJ)": -0.125}}}, "sliding_between_the_hollows": {"change_in_the_step_from_the_first_to_the_second_mV": {"r²SCAN+rVV10": 81.8, "rev-vdW-DF2": 92.4, "optB86b-vdW": 86.9, "LDA": 115.4, "HSE06-D3(BJ)": 76.7}, "half_the_change_in_polarisation_pC_per_m": {"r²SCAN+rVV10": 0.362, "rev-vdW-DF2": 0.409, "optB86b-vdW": 0.385, "LDA": 0.511, "HSE06-D3(BJ)": 0.34}, "methods_agree_on_that_change's_sign": "yes", "methods_agree_on_the_lower_hollow": "too small to tell in some", "barrier_from_the_lower_hollow_meV_per_cell": {"r²SCAN+rVV10": 13.55, "LDA": 17.53}, "barrier_from_the_lower_hollow_meV_per_A2": {"r²SCAN+rVV10": 1.465, "LDA": 1.953}, "barrier_from_the_higher_hollow_meV_per_cell": {"r²SCAN+rVV10": 13.5, "LDA": 17.05}, "largest_shear_stress_out_of_the_lower_hollow_MPa": {"r²SCAN+rVV10": 391.0, "LDA": 536.0}}, "r²SCAN+rVV10_along_the_long_diagonal": {"shift_from_the_eclipsed_stacking_A": [0.0, 0.943, 1.887, 2.359, 2.83, 3.302, 3.774, 4.717], "energy_meV_per_cell": [65.49, 40.66, 0.0, 7.64, 13.5, 7.63, -0.05, 40.67], "spacing_A": [3.878, 3.636, 3.313, 3.364, 3.409, 3.364, 3.311, 3.636], "potential's_step_mV": [-698.0, -706.2, -743.5, -728.4, -701.3, -675.5, -661.7, -692.3]}, "second_code": {"method": "rev-vdW-DF2 in Quantum ESPRESSO, with PseudoDojo's norm-conserving potentials at 90 Ry, on VASP's structures", "bridge's_energy_over_the_first_hollow_meV_per_cell": {"Quantum ESPRESSO": 12.84}, "first_hollow's_step_mV": {"VASP": -758.6, "Quantum ESPRESSO": -684.5}}, "r²SCAN+rVV10_structure_in_the_second_hollow": {"cell_A": [[2.8303, -1.6341, 0.0], [2.8303, 1.6341, 0.0], [0.0, 0.0, 24.0]], "fractional_positions": {"Se": "0.0000 0.0000 0.2941; 0.0000 0.0000 0.4341; 0.6667 0.6667 0.5721", "W": "0.3333 0.3333 0.3641; 0.0000 0.0000 0.6425", "S": "0.6667 0.6667 0.7059"}}, "run_times": ["rev-vdW-DF2 single point in Quantum ESPRESSO, 3 runs (6 atoms): 209 to 282 s each on 16 vCPUs (AMD EPYC, Intel Xeon)."]}